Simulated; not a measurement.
{"formula": "La2PdAu3Zn4", "space_group": "P-4m2", "property": "electric field gradients and quadrupole couplings", "method": {"name": "r²SCAN", "program": "our DFT code", "known_error": "These runs use's own PAW data, which differ from the ground state's."}, "notes": ["The gradients are for atoms at rest. Vzz is the tensor's principal value of largest size. A coupling is the size of eQVzz/h, for the isotope's tabulated quadrupole moment Q (Stone, IAEA, INDC(NDS)-0833, 2021). A site's number counts its element's sites in the structure's order.", "Spin–orbit coupling is left out, which can move the gradients at and beside Au. In our tests it moved some heavy elements' by next to nothing, and Bi's in Bi₂Se₃ by over half.", "At La, Pd, Zn1, Zn2 and Zn3, a coarser mesh of k-points may change the gradient by up to a quarter, or by 0.04 × 10²¹ V/m² where it is small."], "caution": "Some of these results are doubtful; see the notes after them.", "structure": {"cell": {"a": 4.468, "c": 10.196}, "sites": [["La", "2g", 0, 0.5, 0.2451], ["Pd", "1a", 0, 0, 0], ["Au", "1b", 0.5, 0.5, 0], ["Au", "2g", 0, 0.5, 0.6315], ["Zn", "1c", 0.5, 0.5, 0.5], ["Zn", "1d", 0, 0, 0.5], ["Zn", "2g", 0, 0.5, 0.8793]], "relaxed_in": "r²SCAN", "starting_structure": "a calculated one from the Alexandria database"}, "values": {"sites": {"La": {"Vzz_1e21_V_per_m2": -1.77, "asymmetry": 0.75, "isotope": "139La", "quadrupole_coupling_size_MHz": 8.82, "highest_NQR_line_MHz": 1.78}, "Pd": {"Vzz_1e21_V_per_m2": 8.63, "asymmetry": 0.0, "isotope": "105Pd", "quadrupole_coupling_size_MHz": 138, "highest_NQR_line_MHz": 41.3}, "Au1": {"Vzz_1e21_V_per_m2": 14.7, "asymmetry": 0.0, "Vzz_axis": "along c", "isotope": "197Au", "quadrupole_coupling_size_MHz": 195, "highest_NQR_line_MHz": 97.5}, "Au2": {"Vzz_1e21_V_per_m2": -2.36, "asymmetry": 0.07, "Vzz_axis": "along c (towards a neighbouring Zn)", "isotope": "197Au", "quadrupole_coupling_size_MHz": 31.2, "highest_NQR_line_MHz": 15.6}, "Zn1": {"Vzz_1e21_V_per_m2": 0.12, "asymmetry": 0.0, "isotope": "67Zn", "quadrupole_coupling_size_MHz": 0.347, "highest_NQR_line_MHz": 0.104}, "Zn2": {"Vzz_1e21_V_per_m2": -0.16, "asymmetry": 0.0, "isotope": "67Zn", "quadrupole_coupling_size_MHz": 0.478, "highest_NQR_line_MHz": 0.144}, "Zn3": {"Vzz_1e21_V_per_m2": -2.04, "asymmetry": 0.64, "isotope": "67Zn", "quadrupole_coupling_size_MHz": 6.01, "highest_NQR_line_MHz": 1.69}}}, "ground_state": {"method": "r²SCAN", "program": "our DFT code", "energy_above_hull_meV_per_atom": 27, "magnetic_order": "none"}, "notes_on_the_results": {"notes": ["At Au2, a coarser mesh of k-points changes the gradient by 13%.", "By Löwdin's projections in our DFT code, Au1's d orbitals hold 9.71 electrons, and dxy + dx²−y² − (dxz + dyz)/2 − dz² is +0.01, with z along the axis of Vzz; Au2's d orbitals hold 9.71 electrons, and dxy + dx²−y² − (dxz + dyz)/2 − dz² is −0.02, with z along the axis of Vzz. These counts move charge from anions to cations, so they compare only between sites with like neighbours, and to about 0.03 electron. A positive imbalance makes Vzz more positive, but uneven p orbitals, which aren't counted, often outweigh it.", "The gradient at Pd is what is left of large parts that cancel. In our repeats of gradients over 0.3 × 10²¹ V/m² that passed our other checks, our DFT code's and VASP's sizes differed by over a quarter at 3 of 36 sites of Pd.", "The gradient at Au1 and Au2 is less sure than the known error says. Those of linear gold(I) were 11 to 38% too small, and those of square-planar gold(III) up to 1.9 mm/s off, most of all where the measured one is near zero."]}, "run_times": {"this_property": ["Our DFT code, r²SCAN single point with electric field gradients (10 atoms, 1,960 k-points): 98 s on 4 vCPUs (Intel Xeon).", "Our DFT code, r²SCAN single point with electric field gradients on a coarser k-mesh as a check (10 atoms, 968 k-points): 64 s on 4 vCPUs (Intel Xeon).", "Our DFT code, r²SCAN single point (10 atoms, 432 k-points): 66 s on 4 vCPUs (Intel Xeon).", "Together these used 15 vCPU-minutes."]}}